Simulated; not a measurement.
{"material": "amorphous SiO₂/largely crystalline HfO₂ with an oxide layer of 75% Li and 25% Th", "family": "dipole layers between amorphous silica and largely crystalline hafnia", "design": {"dopant": "Th", "codopant": "Li", "share": 75}, "added_cations_1e14_per_cm2": {"Li": 5.44, "Th": 1.81}, "method": "Learned potentials made this structure. NEP89 quenched the two films, and PET-MAD relaxed them, and then, with every mass set to 25 u, melted the middle of the stack at 5000 K, held it at 3200 K for 4.5 ps, cooled it to 1400 K in 9 ps and then to 100 K, and relaxed it. r²SCAN at 500 eV (PAW, Γ point, dipole correction) then relaxed it for up to 12 steps, towards 0.12 eV/Å. Atoms tagged 0 stayed where the potentials put them, and those tagged 2 moved as one body. The undoped stacks' and crystalline oxides' values were calculated beforehand in the DFT code, with the same PAW files. A threshold shift is the vacuum step of a blank, which is the same stack with a layer of HfO₂, less this stack's.", "check_against_measurements": "This method missed its check: for six elements, differences between mean shifts were 0.32 V off, where 0.25 was allowed and predicting no change gives 0.44. That supports a large change's direction, and not its size. The other quantities are unchecked. No measured shift was compared for Li. No measured shift was compared for Th.", "limits": "There is no silicon channel, gate metal or fixed charge, and the layer was put at the interface by hand. The potentials have no explicit long-range electrostatics. PET-MAD's energies favour large dipoles more than r²SCAN's do, so it probably exaggerates differences between layers. The slab's free faces can set its gap. The melt's height is fixed by an assumed volume for each oxide, which the added thickness mostly repeats.", "note": "This is one small glass. Its step scatters from glass to glass by 0.6 to 1.2 V, depending on the layer, so only the mean of many is a prediction. A state's shares are as the DFT code divides it among the atoms, and another division would give other shares.", "zero_of_the_shifts": "The blank only adds HfO₂ to HfO₂, which should shift nothing, yet its vacuum step lies 0.26 ± 0.05 V from that of the stack with no layer, for an unknown cause. So the zero of these shifts is unsure by about that much, and those from the blank were mostly more negative than the measured ones.", "threshold_shift_of_all_cells_V": {"mean": -0.895, "standard_error": 0.072, "cells": 128, "mean_from_the_stack_with_no_layer": -0.631}, "r2SCAN": {"vacuum_step_hafnia_less_silica_eV": -2.093, "slab_gap_eV": 3.155, "highest_filled_state_shares": {"Si": 0.02, "O": 0.89, "Hf": 0.0, "Li": 0.02, "Th": 0.06}, "lowest_empty_state_shares": {"Si": 0.0, "O": 0.47, "Hf": 0.52, "Li": 0.01, "Th": 0.0}, "threshold_shift_V": 0.161, "largest_force_left_eV_per_angstrom": 0.263, "dopants": {"Li": {"effective_coordination_number": 3.22, "oxygen_bond_angstrom": 1.949, "share_of_its_oxygens_on_Si": 0.63, "share_of_its_oxygens_on_Hf": 0.37}, "Th": {"effective_coordination_number": 5.7, "oxygen_bond_angstrom": 2.354, "share_of_its_oxygens_on_Si": 0.83, "share_of_its_oxygens_on_Hf": 0.25}}, "Si_O_Si_bridges": 39, "oxygens_on_one_Si": 18, "O_O_bonds": 0}, "structure_from_the_learned_potentials": {"cell_angstrom": [10.5, 10.5, 28.0], "elements": "Si O O O O Si Si O O O Si O Si O O Si Si O Si Si O O O O O O O Si O O Si O O O O O O O Si O Si Si O O Si O Si O O O O Si O O O O Si O O O Si O O Si O O Si O O Si Si Si O Hf Hf O O O O O O O O Hf O Hf O O O O O Hf O Hf O Hf O O O O O Hf Hf O O Hf Hf O O O O O Hf Hf O O O O Hf Hf O O O O Hf Hf O O O O Hf Hf O O Hf Hf O Hf Hf O O O Hf O Li O Th O Li O Th O Li Li O Li O O Li", "tags": "000001011011011100101010101100101100001101100101011011011110000110100100221222121111112221212121122121112212111222111122122112111222222112212211111111111111111", "positions_angstrom": [[2.89, 8.423, 5.788], [7.888, 6.806, 6.136], [8.286, 2.009, 7.114], [9.665, 8.575, 5.64], [4.387, 8.602, 5.212], [0.694, 6.123, 13.394], [6.776, 9.222, 8.669], [2.984, 2.94, 10.974], [7.772, 7.672, 14.8], [8.072, 8.752, 7.806], [7.765, 0.509, 11.126], [2.48, 5.392, 10.214], [1.938, 3.24, 6.855], [7.166, 10.375, 9.709], [3.96, 3.63, 16.308], [9.455, 5.219, 9.807], [1.843, 8.073, 8.329], [3.144, 2.26, 6.375], [8.163, 6.21, 12.396], [1.388, 6.0, 6.33], [5.633, 2.537, 10.644], [4.971, 0.527, 5.623], [1.655, 6.684, 12.242], [1.742, 9.541, 5.431], [10.05, 3.728, 9.783], [8.966, 5.626, 8.324], [1.28, 6.715, 14.806], [5.161, 3.223, 15.286], [0.643, 9.047, 7.788], [0.4, 2.81, 6.551], [9.967, 2.105, 10.033], [2.182, 4.626, 6.092], [5.497, 5.976, 11.256], [9.441, 10.055, 14.703], [7.006, 9.18, 5.378], [5.868, 2.868, 6.067], [1.496, 6.551, 7.861], [10.315, 5.756, 6.032], [1.559, 6.602, 10.642], [6.231, 7.987, 9.604], [8.16, 8.385, 6.211], [3.745, 8.697, 13.024], [8.995, 10.203, 11.859], [10.125, 0.452, 6.16], [8.85, 5.644, 6.701], [0.478, 1.685, 11.205], [0.329, 9.528, 6.25], [2.01, 8.003, 9.925], [4.987, 1.571, 8.126], [0.854, 4.487, 13.563], [4.318, 4.055, 8.991], [9.874, 1.693, 7.132], [8.441, 1.884, 10.533], [4.772, 8.528, 11.75], [2.157, 7.042, 5.352], [7.369, 7.601, 11.985], [5.895, 7.5, 11.118], [10.135, 2.312, 14.229], [7.28, 5.246, 17.969], [5.635, 9.435, 7.543], [4.702, 1.822, 6.534], [6.578, 3.609, 8.428], [3.113, 8.473, 7.405], [2.888, 3.928, 9.718], [4.875, 3.644, 13.75], [1.97, 3.516, 8.44], [0.071, 3.719, 14.848], [10.328, 1.296, 8.617], [8.047, 4.34, 6.237], [5.344, 2.816, 9.115], [7.188, 3.207, 6.959], [5.518, 9.542, 5.929], [3.499, 2.142, 20.96], [10.498, 0.672, 22.353], [0.016, 2.886, 17.984], [6.994, 2.142, 20.964], [5.243, 4.629, 22.73], [5.249, 7.07, 22.78], [5.344, 8.734, 19.101], [5.25, 9.879, 22.726], [6.589, 3.756, 15.912], [8.827, 6.831, 16.933], [0.553, 0.966, 18.193], [3.549, 9.41, 18.563], [0.188, 8.404, 16.912], [8.809, 6.032, 18.886], [10.495, 4.67, 20.773], [10.493, 7.393, 20.967], [0.003, 9.921, 20.768], [9.584, 5.002, 15.355], [1.751, 9.876, 22.724], [8.719, 8.869, 16.04], [3.496, 4.67, 20.774], [3.355, 4.155, 18.107], [10.496, 2.144, 20.966], [0.386, 6.345, 16.579], [3.755, 8.557, 16.656], [3.496, 7.391, 20.97], [8.744, 4.629, 22.728], [1.759, 8.711, 19.109], [7.0, 7.389, 20.961], [3.702, 6.805, 15.753], [7.461, 5.821, 15.553], [0.916, 3.572, 16.255], [1.75, 1.818, 22.776], [3.499, 0.672, 22.351], [4.921, 10.286, 15.878], [8.742, 7.074, 22.787], [5.317, 1.598, 15.178], [8.764, 10.194, 17.672], [8.758, 8.181, 19.194], [3.502, 9.916, 20.769], [6.997, 5.923, 22.357], [8.745, 3.259, 21.255], [5.149, 3.745, 18.921], [6.566, 0.638, 12.211], [6.612, 9.479, 16.587], [10.44, 5.254, 18.189], [6.995, 0.674, 22.355], [8.746, 8.509, 21.252], [3.832, 7.302, 13.865], [1.744, 4.626, 22.728], [8.75, 9.882, 22.72], [2.534, 5.901, 17.239], [7.226, 3.097, 17.833], [1.746, 8.507, 21.252], [8.85, 2.498, 16.851], [2.417, 1.545, 13.241], [3.922, 0.458, 17.504], [5.244, 1.822, 22.782], [5.245, 3.262, 21.255], [5.249, 8.507, 21.253], [1.74, 7.068, 22.782], [6.997, 9.919, 20.772], [10.492, 5.922, 22.358], [6.999, 9.97, 18.59], [1.842, 3.293, 19.0], [1.747, 3.26, 21.253], [3.493, 5.921, 22.36], [8.796, 3.44, 19.163], [8.744, 1.822, 22.782], [6.997, 4.667, 20.773], [0.007, 9.656, 18.583], [9.676, 6.552, 12.956], [5.98, 5.36, 19.298], [6.531, 1.294, 18.336], [0.551, 0.308, 12.982], [2.282, 9.298, 12.708], [1.596, 3.02, 12.217], [4.454, 9.847, 13.994], [4.499, 1.698, 12.465], [0.022, 6.326, 10.256], [6.46, 4.676, 10.39], [5.388, 5.285, 12.953], [7.347, 5.381, 13.528], [8.02, 9.084, 13.094], [5.517, 6.244, 15.954], [8.291, 5.319, 10.979], [9.006, 1.384, 15.341]]}, "structure_after_r2SCAN": {"cell_angstrom": [10.5, 10.5, 28.0], "elements": "Si O O O O Si Si O O O Si O Si O O Si Si O Si Si O O O O O O O Si O O Si O O O O O O O Si O Si Si O O Si O Si O O O O Si O O O O Si O O O Si O O Si O O Si O O Si Si Si O Hf Hf O O O O O O O O Hf O Hf O O O O O Hf O Hf O Hf O O O O O Hf Hf O O Hf Hf O O O O O Hf Hf O O O O Hf Hf O O O O Hf Hf O O O O Hf Hf O O Hf Hf O Hf Hf O O O Hf O Li O Th O Li O Th O Li Li O Li O O Li", "tags": "000001011011011100101010101100101100001101100101011011011110000110100100221222121111112221212121122121112212111222111122122112111222222112212211111111111111111", "positions_angstrom": [[2.89, 8.423, 5.788], [7.888, 6.806, 6.136], [8.286, 2.009, 7.114], [9.665, 8.575, 5.64], [4.387, 8.602, 5.212], [0.589, 6.06, 13.289], [6.776, 9.222, 8.669], [2.943, 2.931, 10.964], [7.511, 7.633, 14.714], [8.072, 8.752, 7.806], [7.736, 0.502, 11.104], [2.516, 5.408, 10.16], [1.938, 3.24, 6.855], [7.094, 10.375, 9.713], [3.776, 3.571, 16.196], [9.417, 5.219, 9.809], [1.843, 8.073, 8.329], [3.144, 2.26, 6.375], [8.069, 6.239, 12.328], [1.388, 6.0, 6.33], [5.573, 2.289, 10.633], [4.971, 0.527, 5.623], [1.613, 6.61, 12.2], [1.742, 9.541, 5.431], [10.001, 3.725, 9.779], [8.966, 5.626, 8.324], [1.221, 6.586, 14.713], [4.971, 3.182, 15.164], [0.643, 9.047, 7.788], [0.4, 2.81, 6.551], [9.922, 2.106, 10.018], [2.182, 4.626, 6.092], [5.385, 6.025, 11.104], [9.15, 10.034, 14.568], [7.006, 9.18, 5.378], [5.868, 2.868, 6.067], [1.496, 6.551, 7.861], [10.315, 5.756, 6.032], [1.554, 6.578, 10.599], [6.242, 7.936, 9.548], [8.16, 8.385, 6.211], [3.613, 8.693, 12.874], [9.005, 10.166, 11.721], [10.125, 0.452, 6.16], [8.85, 5.644, 6.701], [0.44, 1.702, 11.186], [0.329, 9.528, 6.25], [2.009, 7.993, 9.922], [4.987, 1.571, 8.126], [0.676, 4.422, 13.422], [4.372, 4.048, 9.068], [9.874, 1.693, 7.132], [8.394, 1.88, 10.505], [4.67, 8.583, 11.617], [2.157, 7.042, 5.352], [7.25, 7.634, 11.978], [5.819, 7.541, 11.079], [9.915, 2.274, 14.088], [7.105, 5.207, 17.783], [5.635, 9.435, 7.543], [4.702, 1.822, 6.534], [6.578, 3.609, 8.428], [3.113, 8.473, 7.405], [2.891, 3.922, 9.714], [4.709, 3.61, 13.635], [1.97, 3.516, 8.44], [-0.123, 3.67, 14.703], [10.328, 1.296, 8.617], [8.047, 4.34, 6.237], [5.377, 2.77, 9.151], [7.188, 3.207, 6.959], [5.518, 9.542, 5.929], [3.324, 2.129, 20.771], [10.323, 0.659, 22.164], [-0.163, 2.833, 17.797], [6.819, 2.128, 20.776], [5.068, 4.616, 22.541], [5.074, 7.057, 22.592], [5.166, 8.704, 18.928], [5.075, 9.866, 22.537], [6.412, 3.684, 15.772], [8.681, 6.786, 16.786], [0.4, 0.916, 17.99], [3.361, 9.332, 18.365], [0.012, 8.393, 16.716], [8.644, 5.979, 18.701], [10.32, 4.656, 20.584], [10.318, 7.38, 20.779], [-0.172, 9.908, 20.58], [9.42, 4.952, 15.235], [1.576, 9.863, 22.535], [8.484, 8.844, 15.902], [3.32, 4.657, 20.585], [3.171, 4.136, 17.98], [10.321, 2.131, 20.778], [0.233, 6.31, 16.447], [3.606, 8.486, 16.481], [3.321, 7.378, 20.781], [8.569, 4.616, 22.539], [1.573, 8.66, 18.94], [6.826, 7.376, 20.772], [3.523, 6.724, 15.573], [7.28, 5.785, 15.421], [0.748, 3.493, 16.091], [1.575, 1.804, 22.587], [3.324, 0.658, 22.162], [4.722, 10.244, 15.728], [8.567, 7.06, 22.599], [5.12, 1.555, 15.048], [8.568, 10.168, 17.574], [8.605, 8.106, 19.021], [3.327, 9.902, 20.58], [6.822, 5.91, 22.168], [8.57, 3.246, 21.066], [4.985, 3.727, 18.783], [6.619, 0.527, 12.28], [6.424, 9.478, 16.43], [10.286, 5.194, 18.022], [6.82, 0.661, 22.166], [8.571, 8.496, 21.064], [3.724, 7.332, 13.737], [1.569, 4.612, 22.54], [8.575, 9.869, 22.532], [2.365, 5.876, 17.132], [7.045, 3.063, 17.668], [1.571, 8.494, 21.063], [8.661, 2.422, 16.703], [2.298, 1.501, 13.228], [3.702, 0.396, 17.34], [5.069, 1.809, 22.594], [5.07, 3.248, 21.066], [5.074, 8.494, 21.065], [1.565, 7.055, 22.593], [6.822, 9.906, 20.583], [10.316, 5.908, 22.169], [6.793, 9.97, 18.42], [1.661, 3.257, 18.847], [1.572, 3.246, 21.064], [3.318, 5.908, 22.171], [8.624, 3.429, 18.984], [8.569, 1.809, 22.593], [6.822, 4.654, 20.584], [-0.16, 9.62, 18.388], [9.584, 6.575, 12.923], [5.804, 5.363, 19.083], [6.307, 1.281, 18.17], [0.42, 0.29, 12.915], [2.153, 9.268, 12.543], [1.542, 2.974, 12.187], [4.313, 9.854, 13.834], [4.38, 1.598, 12.421], [0.023, 6.297, 10.231], [6.025, 5.398, 9.478], [5.451, 4.998, 12.612], [7.248, 5.346, 13.411], [7.789, 9.293, 13.01], [5.312, 6.133, 15.842], [8.227, 5.409, 10.909], [8.682, 1.383, 15.103]]}, "run_times": ["melt and quench of 2 cells with the learned potential PET-MAD, 64 runs (159 atoms): 2,558 to 6,768 s each on 4 vCPUs (AMD EPYC, Intel Xeon).", "r²SCAN relaxation, 128 runs (159 atoms): 116 to 1,027 s each on 16 vCPUs (AMD EPYC, Intel Xeon).", "HSE06 single point, 4 runs (159 atoms): 545 to 753 s each on 16 vCPUs (Intel Xeon)."]}